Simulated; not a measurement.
{"formula": "Lu(SeO3)Cl", "space_group": "Pnma", "property": "electric field gradients and quadrupole couplings", "method": {"name": "r²SCAN", "program": "dft", "known_error": "In our tests on 74 crystals, 83 quadrupole couplings of various elements lay typically 10% from the measured ones, and within 25% four times in five, though small ones can be far off."}, "notes": ["The gradients are for atoms at rest. Vzz is the tensor's principal value of largest size. A coupling is the size of eQVzz/h, for the isotope's tabulated quadrupole moment Q (Stone, IAEA, INDC(NDS)-0833, 2021). A site's number counts its element's sites in the structure's order.", "Spin–orbit coupling is left out, which can move the gradients at and beside Lu. In our tests it moved some heavy elements' by next to nothing, and Bi's in Bi₂Se₃ by over half.", "The remaining notes are on the crystal's structure and ground state.", "The gap in r²SCAN is typically 20 to 30% too narrow, by our tests."], "structure": {"cell": {"a": 7.217, "b": 6.826, "c": 8.655}, "sites": [["Lu", "4c", 0.1006, 0.25, 0.0395], ["Se", "4c", 0.2103, 0.25, 0.6345], ["Cl", "4c", 0.4314, 0.25, 0.1863], ["O", "4c", 0.2514, 0.25, 0.8247], ["O", "8d", 0.139, 0.5716, 0.0696]], "relaxed_in": "r²SCAN", "starting_structure": "a calculated one from the Materials Project"}, "values": {"sites": {"Lu": {"Vzz_1e21_V_per_m2": -13.9, "asymmetry": 0.44, "isotope": "175Lu", "quadrupole_coupling_size_MHz": 1170, "highest_NQR_line_MHz": 246}, "Se": {"Vzz_1e21_V_per_m2": -35.9, "asymmetry": 0.16}, "Cl": {"Vzz_1e21_V_per_m2": 6.37, "asymmetry": 0.29, "Vzz_axis": "at 18° to its shortest bond (to Lu)", "isotope": "35Cl", "quadrupole_coupling_size_MHz": 12.6, "highest_NQR_line_MHz": 6.38}, "O1": {"Vzz_1e21_V_per_m2": 13.2, "asymmetry": 0.14, "isotope": "17O", "quadrupole_coupling_size_MHz": 8.2, "highest_NQR_line_MHz": 2.45}, "O2": {"Vzz_1e21_V_per_m2": 13.4, "asymmetry": 0.14, "isotope": "17O", "quadrupole_coupling_size_MHz": 8.27, "highest_NQR_line_MHz": 2.47}}}, "ground_state": {"method": "r²SCAN", "program": "dft", "energy_above_hull_meV_per_atom": 0, "magnetic_order": "none"}, "notes_on_the_results": {"notes": ["By Löwdin's projections, Cl's p orbital along the axis of Vzz holds 1.77 electrons, and the two across it 1.88 each on average. These counts move charge from anions to cations, so they compare only between sites with like neighbours, and to about 0.03 electron. In our tests an imbalance of under 0.2 electron followed the gradient poorly."]}, "run_times": {"this_property": ["r²SCAN single point with electric field gradients (24 atoms, 96 k-points): 18 s on 16 vCPUs (AMD EPYC).", "r²SCAN single point (24 atoms, 96 k-points): 20 s on 16 vCPUs (AMD EPYC).", "Together these used 10 vCPU-minutes."]}}